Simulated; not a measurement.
{"material": "amorphous AlN", "defect": "Cl in place of N", "method": "These results are calculated by density functional theory, in the hybrid HSE06 unless a key names another functional. The film is modelled by 6 periodic cells, with no surface, which were chosen from 12 for a low energy and a wide gap. First the learned potential PET-MAD-S 1.6 quenched them from the melt at about 100 K/ps, with springs to keep hot anions from pairing. r²SCAN then aged each by keeping whichever of over 100 local disturbances lowered it, and r²SCAN+rVV10 relaxed it to zero stress. Plain r²SCAN then relaxed its atoms once more. Each site is a random N atom of a cell. The film only relaxes about the defect, and isn't melted or annealed with it, so an impurity that was there during growth may be bonded otherwise. Our plane-wave PAW DFT code relaxed each charge at fixed volume and spin, first in r²SCAN (500 eV) from distorted starts and from the neighbouring charges' structures, and then in HSE06 (450 eV) from the best of those, at the k-point (¼, ¼, ¼), with Γ too for the band edges. Spin–orbit coupling and zero-point motion are left out. Charged cells have Kumagai and Oba's correction, and vertical levels that of Gake et al., both in our own code, with the film's dielectric constants from perturbation theory in r²SCAN, at Γ in one to three of its cells. A carrier that is trapped away from the defect gets a point charge of its own, even in a neutral cell. Where such a neutral has one pair and no spin, the defect's point charge is shifted by the dipole of the ions' moves. With a distant carrier the correction is rough, and can be off by more than the error stated below.", "known_error": "In our tests, mostly on vacancies, H and main-group guests in oxides and nitrides, a site's thermodynamic level in HSE06 moved by 0.05 eV in VASP at the same structures (root mean square), by 0.2 in a cell four times as large, and by 0.2 with 60% more starts, which moved a mean of six sites by 0.1. Most hardly moved, and a few by 1 eV or more. Those starts moved HSE06's vertical levels by 0.4 eV, and formation energies in both HSE06 and r²SCAN by 0.2, apart from two sites in Si₃N₄. Where we compared them, HSE06's gaps of such cells lay from about 1.5 eV under measured ones (SiO₂ and AlN) to about 1 over (Nb₂O₅), so whether a level near an edge is in a real film's gap isn't settled.", "check_against_measurements": "We found no measured level of an identified defect in an amorphous nitride. In HSE06, eleven vertical levels in amorphous oxides were 0.9 eV from measured absorption, photoemission and detrapping energies (root mean square), which misses our bar of 0.6, though an absorption also has the attraction that these leave out. The error in a change was 1.2 eV, against 2.1 for predicting none. HSE06's thermodynamic levels in two silicate glasses failed against redox potentials in melts: under 80% of pairs were in order, and changes were worse than predicting none. A melt compensates each charge and these cells don't, and the errors follow the defect's charge, by about 1 eV for each unit.", "definitions": "A level is the Fermi level at which two relaxed charges are equal in energy, whatever barrier lies between them. A vertical level keeps the atoms of its first charge, and has no attraction between electron and hole. Each method's edges are its own highest filled and lowest empty levels of the same cell with nothing added. They can be tail states, and they and the film's own traps can lie on the miscoordinated atoms that a fast quench leaves. U is the level at which a charge gains an electron less that at which it loses one. It is given only at sites where every carrier is on or beside the defect, so its mean needn't be the difference of the mean levels. A carrier counts as spread if under about half of it lies in a sphere of 15 atoms' volume. So small a cell can't hold a shallow, hydrogen-like state. A state with no unpaired electron is spin-restricted. Each method has its own state of each charge, which is the lowest that it found before any correction, except that one with a spread carrier has to be 0.7 eV lower to count, and one with a carrier trapped elsewhere 0.5 eV. Charges that weren't tried can be lower, as the film itself can trap further carriers. A bond is any contact within 0.45 Å of the covalent radii's sum that no third atom bridges at over 80°. But two cations, or two anions, that have two N or O neighbours in common count as bonded only if they share a filled orbital near the gap. Formation energies have the Fermi level at the method's own valence edge, and exchange atoms with Cl₂ molecules and N₂ molecules. They leave out what the glass itself gained, where undoing the defect shows a gain.", "charges_tried": ["+2", "+1", "0", "−1"], "sites": 6, "levels": [{"charges": "+2/+1", "above_valence_edge_in_hse06_ev": {"mean": 2.39, "standard_deviation": 0.52, "sites": 6}, "below_conduction_edge_in_hse06_ev": {"mean": 1.12, "standard_deviation": 0.48, "sites": 6}, "above_valence_edge_by_site_in_hse06_ev": [3.13, 2.81, 2.48, 1.73, 2.03, 2.16], "above_valence_edge_where_all_carriers_are_on_or_beside_the_defect_in_hse06_ev": {"mean": 3.13, "sites": 1}, "above_valence_edge_in_r2scan_ev": {"mean": 1.75, "standard_deviation": 0.51, "sites": 6}, "notes_on_hse06": ["At 5 of the 6 sites a carrier lies mainly on the film's atoms beyond the defect's first neighbours at charge +1, in a trap that the film has anyway or that the defect made.", "At 1 of the 6 sites the spin changes on the atoms beside the Cl, and hardly on the Cl itself."]}, {"charges": "+1/0", "above_valence_edge_in_hse06_ev": {"mean": 2.19, "standard_deviation": 0.42, "sites": 6}, "below_conduction_edge_in_hse06_ev": {"mean": 1.33, "standard_deviation": 0.4, "sites": 6}, "above_valence_edge_by_site_in_hse06_ev": [2.64, 2.43, 2.56, 1.86, 1.99, 1.63], "above_valence_edge_where_all_carriers_are_on_or_beside_the_defect_in_hse06_ev": {"mean": 2.64, "sites": 1}, "above_valence_edge_in_r2scan_ev": {"mean": 1.7, "standard_deviation": 0.41, "sites": 6}, "notes_on_hse06": ["At 3 of the 6 sites a carrier lies mainly on the film's atoms beyond the defect's first neighbours at charge +1 and 0, in a trap that the film has anyway or that the defect made.", "At 2 of the 6 sites a carrier lies mainly on the film's atoms beyond the defect's first neighbours at charge +1, in a trap that the film has anyway or that the defect made.", "At 1 of the 6 sites the spin changes on the atoms beside the Cl, and hardly on the Cl itself."]}, {"charges": "0/−1", "above_valence_edge_in_hse06_ev": null, "below_conduction_edge_in_hse06_ev": null, "above_valence_edge_by_site_in_hse06_ev": [3.27, null, null, 3.74, 3.86, 2.95], "above_valence_edge_in_r2scan_ev": null, "notes_on_hse06": ["At 3 of the 6 sites a carrier lies mainly on the film's atoms beyond the defect's first neighbours at charge −1, in a trap that the film has anyway or that the defect made.", "At 2 of the 6 sites there is no value, as our model of point charges can't reliably place the carriers of charge −1.", "At 2 of the 6 sites it lies above the conduction edge, so charge −1 is at best metastable.", "At 1 of the 6 sites a carrier lies mainly on the film's atoms beyond the defect's first neighbours at charge 0 and −1, in a trap that the film has anyway or that the defect made."]}, {"charges": "+2/0", "above_valence_edge_in_hse06_ev": {"mean": 2.29, "standard_deviation": 0.45, "sites": 6}, "below_conduction_edge_in_hse06_ev": {"mean": 1.23, "standard_deviation": 0.42, "sites": 6}, "above_valence_edge_by_site_in_hse06_ev": [2.89, 2.62, 2.52, 1.8, 2.01, 1.89], "above_valence_edge_where_all_carriers_are_on_or_beside_the_defect_in_hse06_ev": {"mean": 2.19, "standard_deviation": 0.6, "sites": 3}, "above_valence_edge_in_r2scan_ev": {"mean": 1.73, "standard_deviation": 0.44, "sites": 6}, "notes_on_hse06": ["At 3 of the 6 sites a carrier lies mainly on the film's atoms beyond the defect's first neighbours at charge 0, in a trap that the film has anyway or that the defect made."]}], "vertical_levels": [{"from_charge": "+1", "to_charge": "+2", "above_valence_edge_in_hse06_ev": {"mean": 1.77, "sites": 1}, "below_conduction_edge_in_hse06_ev": {"mean": 1.96, "sites": 1}, "above_valence_edge_by_site_in_hse06_ev": [1.77, null, null, null, null, null], "notes_on_hse06": ["At 5 of the 6 sites there is no value, as a carrier lay away from the defect, the orbital nearest the gap wasn't the defect's, the changed state wasn't found on it, or a calculation failed. Any mean leaves such sites out."]}], "u_by_charge_in_hse06_ev": {"+1": {"mean": -0.49, "sites": 1}}, "states_in_hse06": [{"charge": "+2", "sites_where_it_is_the_lowest_of_the_charges_tried_somewhere_in_the_gap": 4, "sites_where_the_lowest_charge_is_unknown_as_one_has_no_energy": 2, "sites_by_unpaired_electrons": {"0": 6}, "bonds_of_the_added_Cl": {"Al": {"mean_number": 3.0, "mean_length_angstrom": 2.33}}, "formation_energy_in_hse06_ev": {"mean": -1.34, "standard_deviation": 1.21, "sites": 6}, "formation_energy_in_r2scan_ev": {"mean": -0.04, "standard_deviation": 1.19, "sites": 6}}, {"charge": "+1", "sites_by_where_its_carriers_lie": {"some trapped elsewhere in the film": 5, "on or beside the defect": 1}, "sites_where_it_is_the_lowest_of_the_charges_tried_somewhere_in_the_gap": 1, "sites_where_the_lowest_charge_is_unknown_as_one_has_no_energy": 2, "sites_by_unpaired_electrons": {"1": 6}, "sites_by_element_with_most_spin": {"Al": 6}, "the_guests_spin_and_bonds_are_of": "the 1 of these sites with no carrier elsewhere", "spin_on_the_added_Cl_where_the_state_has_unpaired_electrons": {"mean": 0.1, "sites": 1}, "bonds_of_the_added_Cl": {"Al": {"mean_number": 4.0, "mean_length_angstrom": 2.31}}, "formation_energy_in_hse06_ev": {"mean": 1.05, "standard_deviation": 1.33, "sites": 6}, "formation_energy_in_r2scan_ev": {"mean": 1.72, "standard_deviation": 1.32, "sites": 6}}, {"charge": "0", "sites_by_where_its_carriers_lie": {"on or beside the defect": 3, "some trapped elsewhere in the film": 3}, "sites_where_it_is_the_lowest_of_the_charges_tried_somewhere_in_the_gap": 4, "sites_where_the_lowest_charge_is_unknown_as_one_has_no_energy": 2, "sites_by_unpaired_electrons": {"0": 6}, "the_guests_spin_and_bonds_are_of": "the 3 of these sites with no carrier elsewhere", "bonds_of_the_added_Cl": {"Al": {"mean_number": 3.7, "mean_length_angstrom": 2.39}}, "formation_energy_in_hse06_ev": {"mean": 3.24, "standard_deviation": 1.42, "sites": 6}, "formation_energy_in_r2scan_ev": {"mean": 3.42, "standard_deviation": 1.43, "sites": 6}}, {"charge": "−1", "sites_by_where_its_carriers_lie": {"some trapped elsewhere in the film": 6}, "sites_where_it_is_the_lowest_of_the_charges_tried_somewhere_in_the_gap": 2, "sites_where_the_lowest_charge_is_unknown_as_one_has_no_energy": 2, "sites_by_unpaired_electrons": {"1": 6}, "sites_by_element_with_most_spin": {"Al": 6}, "spin_on_the_added_Cl_where_the_state_has_unpaired_electrons": {"mean": 0.01, "standard_deviation": 0.01, "sites": 6}, "bonds_of_the_added_Cl": {"Al": {"mean_number": 3.0, "mean_length_angstrom": 2.41}}, "formation_energy_in_hse06_ev": null, "formation_energy_in_r2scan_ev": null}], "film": {"cells": 6, "atoms_in_a_cell": {"Al": 54, "N": 54}, "atoms_of_all_its_cells_by_number_of_bonds_in_r2scan": {"Al": {"3": 6, "4": 301, "5": 17}, "N": {"3": 14, "4": 291, "5": 19}}, "density_in_r2scan_rvv10_g_per_cm3": 3.12, "static_dielectric_constant_in_r2scan": 9.81, "electronic_dielectric_constant_in_r2scan": 4.37, "gap_in_hse06_ev": 3.52, "gap_in_r2scan_ev": 2.77, "cells_found_to_trap_one_hole_stably_with_nothing_added_in_hse06": "6 of 6", "level_of_that_hole_above_valence_edge_in_hse06_ev": {"mean": 0.6, "standard_deviation": 0.09, "sites": 6}, "cells_found_to_trap_one_electron_stably_with_nothing_added_in_hse06": "5 of 6", "level_of_that_electron_above_valence_edge_in_hse06_ev": {"mean": 3.32, "standard_deviation": 0.23, "sites": 6}}, "run_times": ["a batch of r²SCAN relaxations in our DFT code, 130 runs (108 atoms): 9 to 851 s each on 16 vCPUs (AMD EPYC, Intel Xeon).", "a batch of r²SCAN single points in our DFT code, 6 runs (108 atoms): 7 to 10 s each on 16 vCPUs (AMD EPYC).", "a batch of HSE06 relaxations in our DFT code, 40 runs (2 to 108 atoms): 10 to 672 s each on 16 vCPUs (AMD EPYC).", "a batch of HSE06 single points in our DFT code, 7 runs (108 atoms): 16 to 161 s each on 16 vCPUs (AMD EPYC)."]}